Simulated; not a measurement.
{"formula": "CdZn4O5", "space_group": "I-4m2", "property": "point defect", "of": {"defect": "interstitial Zn"}, "method": {"name": "r²SCAN supercell at one k-point, searched from several starting structures in PBEsol, relaxed in VASP, given its energies by single points in our DFT code, corrected for its size, and set against HSE06's band edges", "program": "VASP 6.6.1 for the supercells' structures, with our DFT code for their energies, our DFT code for the band edges and the permittivity, and pydefect 0.10.1 for the correction", "known_error": "This sort of defect wasn't checked systematically, but donors' levels deeper than 0.1 eV were 0.4 eV from measured ones on average, and anion vacancies' 0.6 eV; formation energies were 0.5 eV off for Schottky and Frenkel pairs, nearly all in halides, and a like calculation of neutral oxygen vacancies was 0.8 eV off. All those tests but the oxygen vacancies' had VASP's energies for the supercells, and not our DFT code's. The cells weren't relaxed again in our DFT code, which would usually change the energies only slightly."}, "notes": ["Charges from +2 to 0 were calculated, in a supercell of 90 atoms whose images lie 9.8 Å apart. There, at one mean-value k-point, away from Γ, VASP relaxed six defect structures with PBEsol, and then, with r²SCAN, the best at each charge that the defect held. A relaxation stops, often at its first step in the second functional, once it is predicted to gain under 4 meV more in the first or 8 meV in the second, and that gain is counted. One that runs out of steps may have up to 50 meV left. The size correction (after Kumagai and Oba) uses a static permittivity of 10.1 to 10.4 by axis.", "Only its likeliest places were calculated, so a lower one may have been missed. Only the nearest neighbours are listed, so longer bonds may be left out.", "The remaining notes are on the crystal's structure and ground state.", "The gap of an oxide of Zn, Cd, In or tetravalent Sn in r²SCAN is often half the real one."], "caution": "Some of these results are doubtful; see the notes after them.", "structure": {"cell": {"a": 3.276, "c": 23.46}, "sites": [["Cd", "2a", 0, 0, 0], ["Zn", "4e", 0, 0, 0.2028], ["Zn", "4e", 0, 0, 0.3914], ["O", "2c", 0, 0.5, 0.25], ["O", "4f", 0, 0.5, 0.0615], ["O", "4f", 0, 0.5, 0.6557]], "relaxed_in": "r²SCAN", "starting_structure": "a calculated one, made by putting other elements into a structure from the Materials Project or the Crystallography Open Database and relaxing it with the learned potential PET-OMat"}, "values": {"host_band_gap_eV": 1.89, "stable_charges": [2, 1, 0], "further_charges_may_be_stable": true, "transition_levels": [{"charges": "+2/+1", "above_valence_band_eV": 1.8, "below_conduction_band_eV": 0.08, "kind": "shallow donor"}, {"charges": "+1/0", "above_valence_band_eV": 1.86, "below_conduction_band_eV": 0.02, "kind": "shallow donor"}], "formation_energy_with_fermi_level_at_valence_band_top_eV": {"+2": -1.66, "+1": 0.14, "0": 2.01}, "formation_energy_with_fermi_level_in_mid_gap_eV": 0.23, "growth_for_these_energies": {"favours_the_defect": "most", "chemical_potentials_from_elements_at_0_K_eV": {"Zn": -0.76}, "in_equilibrium_with": ["the phases into which the crystal would decompose, in its place", "elemental Cd", "solid CdO from the Materials Project", "solid ZnO from the Materials Project"]}, "opposite_growth": {"chemical_potentials_from_elements_at_0_K_eV": {"Zn": -2.17}, "in_equilibrium_with": ["the phases into which the crystal would decompose, in its place", "O₂ gas at 1000 K and 1 bar", "solid ZnO from the Materials Project"], "adds_to_formation_energy_eV": 1.41}}, "ground_state": {"method": "r²SCAN", "program": "our DFT code", "energy_above_hull_meV_per_atom": 38, "magnetic_order": "none"}, "notes_on_the_results": {"notes": ["Aligned by the mean electrostatic potential, HSE06's valence-band top lies 0.86 eV below r²SCAN's, and its conduction-band bottom 0.31 eV above r²SCAN's, whose gap is 0.72 eV with the supercell's settings. Unless it is said below, a deep level stays put while those edges move, so its depth changes by that edge's shift.", "The formation energies and levels are from single points in our DFT code with r²SCAN, at the same k-point, on the structures that VASP relaxed: the perfect cell's and the defect's at a charge of +2. The elements' energies are our DFT code's too, as the chemical potentials are. The structures, the spins, the orbitals that decide which states count and the band masses are VASP's. So are r²SCAN's own gap and band edges above.", "The level (+2/+1) is shallow: no deeper state of its electron was found by a search that began in PBEsol, and a hydrogen-like model with a calculated band mass of 0.17 free-electron masses binds it by roughly 0.085 eV. The level (+1/0) is shallow: no deeper state of its electron was found by a search that began in PBEsol, and a hydrogen-like model with a calculated band mass of 0.17 free-electron masses binds it by roughly 0.021 eV.", "At a charge of +2, it has 4 O at 1.92 to 1.95 Å.", "These energies put the crystal 38 meV per atom above its competing phases of other formulas, so it is taken as level with them, which narrows the chemical potentials' range or fixes them. From its element at 0 K, whatever else that would form, it costs 0.76 eV less.", "No run was made at a negative charge, since the search stops where PBEsol shows no level of the defect's own for more electrons, so such a state isn't ruled out.", "O₂ is taken as no richer than at 1000 K and 1 bar, and all else is at 0 K. With the Fermi level less than 0.83 eV above the valence-band top its energy is below zero, so it would form until it had pushed the Fermi level back."]}, "run_times": {"this_property": ["Our DFT code, r²SCAN single point (10 atoms, 81 k-points): 4 s on 4 vCPUs (Intel Xeon 6975P-C).", "Our DFT code, HSE06 single point (10 atoms, 144 k-points): 15 min on 16 vCPUs (AMD EPYC).", "Our DFT code, r²SCAN single point with band energies (10 atoms, 243 k-points, bands at 4 k-points): 8 s on 4 vCPUs (AMD EPYC 9R45).", "Our DFT code, r²SCAN DFPT Γ-point phonons, permittivity and Born charges with their ground state (10 atoms, 288 k-points, 1,944-point k-mesh for the density and further k-points of its own for the field's response): 9.3 min on 4 vCPUs (Intel Xeon 6975P-C).", "pydefect, finite-size charge corrections, 5 runs: 2 to 3 s each on 4 vCPUs, summing to 13 s.", "Our DFT code, r²SCAN single point, 2 runs (1 k-point): 41 s (91 atoms, charged cell) and 41 s (90 atoms) on 4 vCPUs (Intel Xeon).", "Its runs, timed or not, include those on the perfect crystal, and any on an element, but not those behind its hull of competing phases."]}}